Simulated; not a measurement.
{"formula": "BaWO4", "space_group": "I4_1/a", "property": "point defect", "of": {"defect": "N on O's site"}, "method": {"name": "HSE06 supercell at one k-point, with the atoms held where r²SCAN left them after a search in PBEsol, and corrected for its size", "program": "VASP 6.6.1, with our DFT code for the band gap and the permittivities, and pydefect 0.10.1 for the correction", "known_error": "Only two deep acceptors' levels were checked, which were 0.06 and 0.13 eV deeper than measured."}, "notes": ["Only the nearest neighbours are listed, so longer bonds may be left out.", "In such a compound of W, HSE06's gap may be too wide as well as too narrow, and the levels' depths err with it.", "The remaining notes are on the crystal's structure and ground state.", "In a wide-gap oxide of Ti, V, Nb, Ta, Mo or W, the gap in r²SCAN is typically 0 to 15% below the measured edge of absorption, by our tests."], "caution": "Some of these results are doubtful; see the notes after them.", "structure": {"origin_choice": 2, "cell": {"a": 5.644, "c": 12.683}, "sites": [["Ba", "4a", 0, 0.25, 0.125], ["W", "4b", 0, 0.25, 0.625], ["O", "16f", 0.125, 0.0197, 0.7036]], "relaxed_in": "r²SCAN", "starting_structure": "a calculated one from the Materials Project"}, "values": {"host_band_gap_eV": 6.32, "stable_charges": null, "transition_levels": [{"charges": "+3/+2", "above_valence_band_eV": 0.97, "below_conduction_band_eV": 5.34}, {"charges": "+2/0", "above_valence_band_eV": null, "below_conduction_band_eV": null}, {"charges": "0/-1", "above_valence_band_eV": 2.65, "below_conduction_band_eV": 3.67}]}, "ground_state": {"method": "r²SCAN", "program": "our DFT code", "energy_above_hull_meV_per_atom": 0, "magnetic_order": "none"}, "notes_on_the_results": {"notes": ["Charges from +3 to −1 were calculated, in a supercell of 60 atoms whose images lie 10.9 Å apart. There, at one mean-value k-point, away from Γ, VASP relaxed 15 defect structures with PBEsol, and then, with r²SCAN, the best at each charge that the defect held. A relaxation stops, often at its first step in the second functional, once it is predicted to gain under 4 meV more in the first or 8 meV in the second, and that gain is counted. One that runs out of steps may have up to 50 meV left. The size correction (after Kumagai and Oba) uses a static permittivity of 7.6 to 9.2 by axis. Of two sites it is on the one that is lowest at a charge of −1, by 0.01 eV in PBEsol. Its other charges were started only there, and on another site its levels may differ.", "VASP then ran HSE06 on five of the defect's structures and on the perfect cell, with the atoms held. Those are the states that were stable in r²SCAN or might become so, and the hybrid hasn't tested any other charge. The valence-band top is the perfect cell's highest level, moved by r²SCAN's step from its k-point to the true top, and the gap of 6.3 eV is HSE06's by our DFT code. These values leave out spin–orbit coupling, which narrows the ground state's gap by 0.05 eV.", "The study in r²SCAN has these doubts. The closed shell at a charge of +1 came out unstable beside a stable open one, from whose structure it wasn't started. So a lower form or spin of it may have been missed, and its energy and levels aren't settled. The hybrid ran only on its structures, so a level beside a charge of +1 isn't settled here either.", "As the Fermi level rises through the gap, the defect's charge seems to go from +3 to +2, then 0, then −1. (+3/+2) lies 0.97 eV above the valence-band top and 5.34 eV below the conduction-band bottom. (+2/0) isn't settled, and came out 2.04 eV above the valence-band top and 4.28 eV below the conduction-band bottom. It takes more than one electron at once, but there the charge +1 lies 0.07 eV higher, so near that a negative U isn't shown. (0/−1) lies 2.65 eV above the valence-band top and 3.67 eV below the conduction-band bottom.", "Counting from the valence-band top, the study from r²SCAN's energies, in the same gap, has (+3/+2) at 0.84 eV; (+2/0) at 1.88 eV; (0/−1) at 2.70 eV. Not all of that study's levels are settled.", "At a charge of −1, it has 1 W at 1.77 Å, where O had 1 W at 1.78 Å. At a charge of 0, with one unpaired electron and 67% of the atoms' spin on one N, it has 1 W at 1.85 Å, where O had 1 W at 1.78 Å. At a charge of +2, with one unpaired electron and 84% of the atoms' spin on one N and one O, it has 1 O at 1.36 Å and 1 W at 1.97 Å, where O had 1 W at 1.78 Å, and lies 1.6 Å off the site, and one W atom has moved 0.9 Å away from the defect's site. At a charge of +3, it has 2 O at 1.43 to 1.46 Å, where O had 1 W at 1.78 Å (of which 1 W is now 2.05 Å away), and lies 1.5 Å off the site, and one W atom has moved 0.8 Å away from the defect's site.", "The remaining notes are on the crystal's structure and ground state.", "The crystal's relaxation began in space group C2/c with 12 atoms in the primitive cell, and ended within 0.03 Å of the higher symmetry of space group I4_1/a."]}, "run_times": {"this_property": ["Our DFT code, r²SCAN single point, 2 runs (12 atoms): 8 s (45 k-points) and 17 s (180 k-points) on 4 vCPUs (AMD EPYC).", "Our DFT code, HSE06 single point with band energies (12 atoms, 32 k-points, bands at 6 k-points): 72 s on 16 vCPUs (AMD EPYC).", "Our DFT code, r²SCAN single point with band energies (12 atoms, 112 k-points, bands at 4 k-points): 10 s on 4 vCPUs (AMD EPYC).", "Our DFT code, r²SCAN DFPT Γ-point phonons, permittivity and Born charges with their ground state (12 atoms, 45 k-points, further k-points of its own for the field's response): 12 s on 16 vCPUs (AMD EPYC).", "pydefect, finite-size charge corrections, 20 runs: 2 to 3 s each on 4 vCPUs (AMD EPYC), summing to 45 s.", "Its runs, timed or not, include those on the perfect crystal, and the semilocal search for the defect's structures."]}}